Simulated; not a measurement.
{"formula": "Fe4CoIr7", "space_group": "P-3m1", "property": "magnetocrystalline anisotropy and orbital moments", "method": {"name": "r²SCAN with spin–orbit coupling, in the projected form, by second variation, summed by tetrahedra", "program": "dft", "known_error": "On 20 ferromagnetic metals in our tests, given their measured structures and orders, it had the measured easy direction for 16 and the anisotropy constant within a factor of two for 10, but another order can reverse its sign. r²SCAN has no unique form for spins that can tilt. On 60 random magnets with small cells, in the DFT code but with smearing, older PAW data and coarser k-meshes, the spin–orbit part in its multicollinear form, which we trust less, differed from the projected form's by a median of 21%, and had the other sign for 6. In the projected form, second variation came within 10% of self-consistent runs for 56 of the 58 of those that had both."}, "notes": ["These values belong to the calculated collinear order, which may well not be the real one, and another order would have others.", "With so heavy an element, second variation can be a third off a self-consistent result.", "The anisotropy is for 0 K, and includes the dipolar energy. We haven't tested the orbital moments against measurements.", "The remaining notes are on the crystal's structure and ground state.", "r²SCAN puts the magnetic metals Cr, Fe and Co too low in energy beside many of their compounds, so one that has been made can seem unstable, most of all where that element is among its competing phases.", "r²SCAN can give a metal moments that are too large, or that the real one lacks, and can choose the wrong order."], "caution": "The crystal's structure or ground state is in some doubt; see the notes after the results.", "values": {"anisotropy_constant_MJ_per_m3": 10.2, "anisotropy_energy_meV_per_magnetic_atom": 2.0, "easy_axis": "c", "direction_is_clear_of_the_k_point_error": true, "orbital_moments_μB": {"spins along c": {"Fe1": 0.092, "Fe2": 0.094, "Co": 0.114, "Ir2": 0.005, "Ir3": 0.003, "Ir4": 0.003}, "spins along a": {"Fe1": 0.082, "Fe2": 0.084, "Co": 0.056, "Ir2": 0.004, "Ir3": 0.004, "Ir4": 0.024}}}, "structure": {"cell": {"a": 2.69, "c": 25.642}, "sites": [["Fe", "2d", "1/3", "2/3", 0.1638], ["Fe", "2d", "1/3", "2/3", 0.4174], ["Co", "1a", 0, 0, 0], ["Ir", "1b", 0, 0, 0.5], ["Ir", "2c", 0, 0, 0.2455], ["Ir", "2d", "1/3", "2/3", 0.6644], ["Ir", "2d", "1/3", "2/3", 0.9187]], "relaxed_in": "r²SCAN", "starting_structure": "a calculated one from the Alexandria database"}, "ground_state": {"method": "r²SCAN", "program": "dft", "energy_above_hull_meV_per_atom": 92, "magnetic_order": "antiferromagnetic", "kind_of_order_is_decided_in_this_method": false}, "notes_on_the_results": {"notes": ["In the calculated order, spins are parallel out to 2.69 Å, and opposed in all of the Co–Fe1 pairs at 4.48 Å and in all of the Fe2–Fe2 pairs at 4.51 Å. An element's sites are numbered as they come in the structure. The real crystal's pattern can be another.", "Spin–orbit coupling is added to the collinear state by second variation. In r²SCAN the spin moments within atomic spheres are Fe1 ±3.06, Fe2 ±3.08, Co ±2.02, Ir2 ±0.18, Ir3 ±0.18 μB. The magnetic atoms are taken to be those of Fe1, Fe2 and Co.", "The easy axis is c. Spins at right angles to it, along a, cost 2.04 meV per magnetic atom more, so K = 10.16 MJ/m³, to within about 0.17 from the k-points and how they are summed.", "In meV per magnetic atom, the energy along a less that along c is made of +2.29 from spin–orbit coupling in second variation with smearing, −0.07 from removing the smearing and −0.18 from the dipolar fields between the atoms (without a sample's shape). Half the change in each element's spin–orbit energy is Fe −0.26, Co +0.08, Ir +2.29. That splits what two elements cause together equally between them, and would add up to the first part if second order were exact.", "Orbital moments are means over a site's atoms, projected on orthogonalised (Löwdin) atomic orbitals, in second variation, and positive where parallel to the atom's spin.", "The dipolar part is summed over the spin density of the run without spin–orbit coupling. It leaves out each atom's field on itself, taking an atom to be all the points that lie nearest to it.", "In its projected form, r²SCAN sees the spin density only along the direction that is being tested, so a tilt of the spins away from that direction has no exchange field.", "The finest k-mesh has 5,292 points. The directions' energies are summed on it by tetrahedra, which have no smearing but converge more slowly with the k-mesh. The density, the spin and orbital moments and the elements' shares have a Gaussian smearing of 0.1 eV. The PAW data and the cutoff, of 627 eV, are the defaults of the DFT code.", "The remaining notes are on the crystal's structure and ground state.", "The magnetic order is undecided, since the lowest states are too close to rank with confidence."]}, "run_times": {"this_property": ["r²SCAN single point (24 atoms, 196 k-points, spin-polarised): 2.0 min on 8 vCPUs (Intel Xeon).", "NumPy and SciPy, dipolar sum over the spin density: 24 s on 8 vCPUs (Intel Xeon).", "r²SCAN single point with force-theorem magnetic anisotropy, continued from the converged state, 3 runs (24 atoms, 196 k-points, spin-polarised): from 5.6 min to 49 min (5,292-point k-mesh for the non-self-consistent bands) on 8 vCPUs (Intel Xeon), summing to 79 min.", "Together these used 11 vCPU-hours."]}}